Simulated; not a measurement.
{"formula": "B6P", "space_group": "R-3m", "property": "sound speeds, the Debye temperature, and rough estimates of the thermal conductivity", "method": {"name": "Christoffel's equation for sound, starting from the crystal as relaxed in revTPSS", "program": "VASP 6.6.1", "run_in": "revTPSS", "by_quantity": ["Debye temperature, longitudinal speed of sound, transverse speed of sound: revTPSS, from the elastic constants"], "in_general": "The elastic constants, from strained cells in the ground state's own method, give the speeds and the Debye temperature. Cahill's model gives the conductivity of a glass, and Slack's formula a rough one for the crystal, with no scattering calculated and the anharmonicity guessed from Poisson's ratio. In our test on 51 measured crystals, with r²SCAN's elastic constants, Slack's was typically off by a factor of 2.6, either way. The ground state's own program gives the stresses. Our own scripts fit the elastic constants to them, and apply the published formulas."}, "values": {"longitudinal_sound_speed_of_a_polycrystal_in_km/s": 13.26, "shear_sound_speed_of_a_polycrystal_in_km/s": 8.57, "Debye_mean_of_the_sound_speeds_in_km/s": 9.4, "highest_sound_speed_in_any_direction_in_km/s": 13.57, "lowest_sound_speed_in_any_direction_in_km/s": 8.34, "acoustic_impedance_of_a_polycrystal_in_MRayl": 34.8, "Debye_temperature_from_the_elastic_constants_in_K": 1363, "least_lattice_thermal_conductivity_at_300_K_by_Cahill's_model_in_W/(m_K)": 1.81, "lattice_thermal_conductivity_at_300_K_by_Slack's_formula_in_W/(m_K)": 117.1}, "structure": {"cell": {"a": 5.971, "c": 11.794}, "sites": [["B", "18h", 0.1044, 0.8956, 0.3821], ["B", "18h", 0.1554, 0.8446, 0.5284], ["P", "6c", 0, 0, 0.0951]], "relaxed_in": "revTPSS", "starting_structure": "a calculated one from the Materials Project"}, "notes_on_the_results": {"notes": ["Sound, from the elastic constants by VASP's revTPSS: in a polycrystal 13.26 km/s lengthwise and 8.57 in shear, from a bulk modulus of 204 GPa, a shear modulus of 193 GPa and a density of 2.62 g/cm³. Its acoustic impedance is 34.8 MRayl.", "The three waves' speeds in km/s are 13.51, 8.80 and 8.50 along a; 12.44, 8.72 and 8.72 along c. Over all directions they range from 8.34 to 13.57.", "Debye temperature: 1363 K, from a mean speed of 9.40 km/s, which is over the single crystal's directions and weights the slowest waves most.", "Cahill's model gives 1.81 W/(m K) at 300 K for the conductivity that its lattice would have as a glass, which is roughly the least that it could have.", "Slack's formula gives 120 W/(m K) at 300 K, for 14 atoms in the primitive cell and a Grüneisen parameter of 1.08, which is only guessed from Poisson's ratio, 0.14. No scattering of phonons was calculated."]}, "run_times": {"this_calculation": ["The learned potential PET-OMat, finite-difference Hessian to precondition DFT's relaxation, 4 runs (14 atoms): 14 to 15 s each on 4 vCPUs (AMD EPYC), summing to 57 s.", "VASP, revTPSS relaxation in a fixed cell for the elastic constants, 4 runs (14 atoms, 175 k-points): from 73 s (2 steps) to 4.4 min (3 steps) on 16 vCPUs (AMD EPYC), summing to 10 min.", "Together these used 2.8 vCPU-hours."]}}